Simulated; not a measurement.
{"formula": "BaSrMgWO6", "space_group": "F-43m", "property": "spin–orbit splittings at the band edges", "method": {"name": "r²SCAN with spin–orbit coupling", "program": "dft", "known_error": "In our tests on 11 semiconductors with no atom heavier than tellurium, r²SCAN's split-off energies were typically 5% under the measured ones (in Carrier and Wei, arXiv:cond-mat/0403409), while its gaps are usually too narrow, and its spin splittings have had only one test against measurement (Sakano et al., arXiv:1205.3005)."}, "notes": ["The bands, and so the gap, were made self-consistent with spin–orbit coupling, with no atom moved.", "The remaining notes are on the crystal's structure and ground state.", "In a wide-gap oxide of Ti, V, Nb, Ta, Mo or W, the gap in r²SCAN is typically 0 to 15% below the measured edge of absorption, by our tests."], "caution": "Some of these results are doubtful; see the notes after them.", "values": {"r²SCAN_gap_without_the_coupling_eV": 3.32, "r²SCAN_gap_with_the_coupling_eV": 3.29, "valence_top_at": "Γ", "conduction_bottom_at": "X", "valence_spin_splitting_meV": 0, "conduction_spin_splitting_meV": 0, "conduction_spin_splitting_coefficient_α_eV_Å": "under 0.05"}, "structure": {"cell": {"a": 8.017}, "sites": [["Ba", "4a", 0, 0, 0], ["Sr", "4b", 0.5, 0.5, 0.5], ["Mg", "4c", 0.25, 0.25, 0.25], ["W", "4d", 0.75, 0.75, 0.75], ["O", "24g", 0.5101, 0.25, 0.25]], "relaxed_in": "r²SCAN", "starting_structure": "a calculated one from the Materials Project"}, "ground_state": {"method": "r²SCAN", "program": "dft", "energy_above_hull_meV_per_atom": 11, "magnetic_order": "none"}, "notes_on_the_results": {"notes": ["Without the coupling, the valence edge at Γ is a threefold level. With it, the second pair of levels there lies under 1 meV lower than the first, and the third 18 meV lower. The closest fit to one threefold level has a split-off energy of 18 meV. That doesn't count as a value, since without the coupling another level lies 400 meV lower, and the coupling here may be strong enough to mingle the two.", "Without the coupling, the conduction edge isn't a threefold level that lies clear of the other bands, so it gets no split-off energy.", "Spins at the valence edge: the band's two branches lie within 1 meV of each other. At Γ the level is fourfold, or nearly, so no one linear coefficient describes it.", "Spins at the conduction edge: the band's two branches lie within 1 meV of each other. Near X they have no splitting that is linear in k, or one with a coefficient under 0.05 eV Å. The fit gives about 0.014, which is too small to be resolved here."]}, "run_times": {"this_property": ["r²SCAN+SOC single point with band energies (10 atoms, 4×4×4 k-mesh, with a search for the band edges over many further k-points): 17 s on 16 vCPUs (AMD EPYC)."]}}